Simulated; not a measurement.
{"title": "N₂(g) → N₂*, at an atom of a step's edge and the lower terrace's nearest (bare Si and bare C) on otherwise H-covered 4H-SiC(000-1) with bilayer steps", "sort": "addition to dangling bonds", "process": "epitaxy on 4H-SiC from the vapour, or its doping, pretreatment or contamination", "equation": "N₂(g) → N₂*", "surface": "H-covered 4H-SiC(000-1) with bilayer steps: the face that ends in C, with a strip of the top bilayer, four zigzag chains wide, that runs along ⟨11-20⟩ and repeats every eight. The slab is two atomic layers thinner between the strips. The site is at the edge that ends in atoms with one dangling bond each. At the other edge, a top atom of Si is bonded to the lower terrace, and one of C bears two H. The terraces are far narrower than an off-axis wafer's, and only one of the polytype's two sorts of bilayer is on top. Each dangling bond bears H, except at the reacting site. The site is an atom of a step's edge and the lower terrace's nearest (Si and C), which are bare. What it costs to uncover a site isn't counted. In the equation, * marks a group on the surface.", "molecules": ["nitrogen"], "series": [{"series": "addition to dangling bonds, as the reaction changes (crystal: 4H-SiC; face: (000-1) with bilayer steps; cover of the other sites: H; at an atom of a step's edge and the lower terrace's nearest (bare Si and bare C))", "what_changes": "the reaction", "here": "N₂(g) → N₂*"}, {"series": "addition to dangling bonds, as the face changes (reaction: N₂(g) → N₂*; crystal: 4H-SiC; cover of the other sites: H; site: an atom of a step's edge and the lower terrace's nearest)", "what_changes": "the face", "here": "(000-1) with bilayer steps, at an atom of a step's edge and the lower terrace's nearest (bare Si and bare C)"}, {"series": "addition to dangling bonds, as the site changes (reaction: N₂(g) → N₂*; crystal: 4H-SiC; face: (000-1) with bilayer steps; cover of the other sites: H)", "what_changes": "the site", "here": "at an atom of a step's edge and the lower terrace's nearest (bare Si and bare C)"}], "method": {"slab": "The slab has 6 atomic layers, and was built at the bulk's r²SCAN+rVV10 lattice constants. Its lowest two layers are held, as is the underside's ending of H. The top's reconstruction and cover were chosen, and weren't tested against others. For this record DFT relaxed all but the 96 held atoms of the slab's 230 (Si₈₀C₈₀H₇₀), in a periodic cell of 12.30 by 21.30 Å at 90° (2.62 nm²) that is 22.5 Å high.", "dft": "Plane-wave PAW DFT in our DFT code, with a cutoff of 510 eV (around which the plane waves fade out), the single k-point (0.25, 0.25), Gaussian smearing of 0.02 eV and a dipole correction. Each gas is one molecule in a box, at the same cutoff. Structures were converged on r²SCAN+rVV10's own forces, to 0.03 eV/Å unless a doubt says otherwise, by our optimiser, in which a learned potential only chooses the next point. Each energy is then a single point with a search for lower electronic states, magnetic ones included. The values in HSE06-D3(BJ), rev-vdW-DF2 and RPBE are such single points on r²SCAN+rVV10's structures, and not those methods' own minima or saddles. RPBE has no dispersion term, so can put a state that dispersion binds, as it does a large adsorbed molecule, far too high.", "search": "Paths were searched with the potential PET-MAD (PET-MAD-S 1.6, learned from r²SCAN without spin), with D3(BJ) added. From 1 choice of reacting atoms it relaxed 283 poses with the bonds half made, tried to climb from 1 of them to saddles, and drove the bonds from 30 other starts, and found 29 paths, repeats included. DFT puts this surface lowest with opposed spins on its two bare atoms, but the potential knows no spin and searched on the closed shell's structure, so a radical's route could have been missed. One of the lowest paths was then tried in DFT. Each saddle has a negative curvature in DFT, and was followed down on both sides. A lower path, or another reaction altogether, may exist. Any barrier between the gas and the path's start wasn't searched for in DFT.", "zero_point_terms": "They are harmonic, from the vibrations of 12 atoms at and around the reacting bonds, with all the others held. Each is for r²SCAN+rVV10's own states, and needn't suit a method whose value is between others."}, "known_errors": ["This sort of step missed our check against measurements. Against the measured activation energy of acetylene's sticking on Si(001), with zero-point terms added and the lowest of our mechanisms, r²SCAN+rVV10 was 0.50 eV too low (311% of its size). On the same structures the error was 0.48 eV (302%) in HSE06-D3(BJ), 0.41 eV (255%) in rev-vdW-DF2, 0.01 eV (6%) in RPBE. An apparent activation energy of sticking is only a rough measure of the saddle's energy from the gas.", "In 94 random steps of this kind, a second search with two to four times the tries found a path more than 0.1 eV lower, or one with no barrier, in 6, where barriers averaged 1.0 eV. Six slower ones hadn't ended, and neither search can find a mechanism that wasn't among its routes.", "On our structures, mostly of non-metals, VASP's single points repeated 133 of r²SCAN+rVV10's barriers to 0.008 eV on average (1% of their mean size), and 159 reaction energies to 0.012 eV (1%). A finer k-mesh moved such values by under 0.01 eV on average (under 1%), and by 0.17 eV at most.", "Energies are electronic ones, extrapolated to no smearing, with no zero-point, thermal or entropy terms and no spin–orbit coupling. They hold for this slab and coverage, and the slab's size wasn't varied for this case."], "doubts": ["Some of these results are doubtful; see the notes after them."], "reacting_bonds": {"site_and_mechanism": "one N atom bonds to each site", "bonds_to_form": ["N231–Si19", "N232–C42"]}, "outcome": "One saddle was found on the path.", "values": [{"quantity": "barrier"}, {"quantity": "saddle's energy from the gas"}, {"quantity": "reverse barrier"}, {"quantity": "largest rise"}, {"quantity": "adsorption energy, with a bond of the step's already formed", "definition": "The energy of the path's start less that of the reactants apart. In that state Si19–N231 formed already, so the step has begun. Only places near the reacting sites were searched.", "eV": {"r²SCAN+rVV10": -0.3, "HSE06-D3(BJ)": -0.29, "rev-vdW-DF2": -0.44, "RPBE": 0.05}, "agreement": "The slab's 3 methods with dispersion agree on the sign, and span 0.15 eV, or 50% of r²SCAN+rVV10's value. RPBE, without dispersion, has the opposite sign to r²SCAN+rVV10.", "zero_point_term_to_add_eV": {"r²SCAN+rVV10": 0.07}}, {"quantity": "reaction energy", "definition": "The energy of the path's end less that of the reactants apart. It's negative where the step releases energy. The product is the minimum in which this path ends, and may not be the lowest.", "eV": {"r²SCAN+rVV10": -0.66, "HSE06-D3(BJ)": -0.79, "rev-vdW-DF2": -0.82, "RPBE": -0.11}, "agreement": "The slab's 3 methods with dispersion agree on the sign, and span 0.16 eV, or 24% of r²SCAN+rVV10's value. RPBE, without dispersion, has the same sign as r²SCAN+rVV10.", "zero_point_term_to_add_eV": {"r²SCAN+rVV10": 0.09}}], "notes": ["In the potential, 28 of the 29 paths that were found reached the product with no saddle."], "states": {"about": "All of these are r²SCAN+rVV10's, unless a key names another method. An atom's number is its place in the cell, and a bonded neighbour is any atom within about 1.3 times the sum of the covalent radii, which at a saddle can be a mere contact. Energies count from the surface before the step, with any arriving gas far away. An imaginary wavenumber is from DFT's curvature along a direction that the optimiser's model gave, so its size is a lower limit. Stiff vibrations are the harmonic ones above 1300 cm⁻¹, of the atoms around the reacting bonds alone. Atoms' moments are Hirshfeld's. A slab's gap and edges are those of the whole thin slab at its k-points, surface states and underside included, so they aren't the material's own. Those points omit Γ, so they can overstate even the slab's gap, and serve only to compare states. Where a molecule has no bound empty level, its LUMO is a state of its box. The dipole is the whole cell's, and is positive where its positive end is on top.", "in_order": [{"state": "the surface before the step", "is": "a minimum", "stiff_vibrations_per_cm": [3015, 3017], "bonded_neighbours_Å": {"Si19": "C2 1.87, C47 1.87, C3 1.87", "C42": "Si75 1.83, Si74 1.84, Si70 1.84"}, "bader_charges_e": {"Si19": 2.2, "C42": -2.34}, "moments_muB": {"cell": 0.0, "C42": -0.54, "Si19": 0.52}, "gap_eV": {"r²SCAN+rVV10": 0.94, "HSE06-D3(BJ)": 1.42}, "band_edges_from_the_vacuum_eV": {"r²SCAN+rVV10": {"highest_filled": -3.8, "lowest_empty": -2.86}, "HSE06-D3(BJ)": {"highest_filled": -4.03, "lowest_empty": -2.61}}, "dipole_e_Å": 2.48}, {"state": "the arriving gas", "is": "a molecule of N₂", "stiff_vibrations_per_cm": [2432], "bonded_neighbours_Å": {"N231": "N232 1.09", "N232": "N231 1.09"}, "bader_charges_e": {"N231": 0.0, "N232": 0.0}, "homo_lumo_gap_eV": {"r²SCAN+rVV10": 9.16, "HSE06-D3(BJ)": 10.84}}, {"state": "the path's start", "is": "a minimum", "energy_eV": -0.3, "lengths_Å": {"N231–Si19": 2.0, "N232–C42": 3.59}, "stiff_vibrations_per_cm": [2137, 3020, 3023], "bonded_neighbours_Å": {"Si19": "C47 1.81, C2 1.83, C3 1.84, N231 2.00", "C42": "Si75 1.80, Si74 1.82, Si70 1.83", "N231": "N232 1.12, Si19 2.00", "N232": "N231 1.12"}, "bader_charges_e": {"Si19": 2.9, "C42": -2.64, "N231": -0.4, "N232": 0.07, "sum over the atoms from the gas": -0.33}, "gap_eV": {"r²SCAN+rVV10": 1.19, "HSE06-D3(BJ)": 1.69}, "dipole_e_Å": 2.68}, {"state": "the saddle", "is": "a saddle", "energy_eV": -0.01, "lengths_Å": {"N231–Si19": 2.64, "N232–C42": 3.24}, "imaginary_wavenumber_per_cm": 111, "stiff_vibrations_per_cm": [2368, 3039, 3040], "bonded_neighbours_Å": {"Si19": "C47 1.79, C2 1.81, C3 1.81", "C42": "Si75 1.79, Si74 1.80, Si70 1.81", "N231": "N232 1.09", "N232": "N231 1.09"}, "bader_charges_e": {"Si19": 2.78, "C42": -2.81, "N231": -0.1, "N232": 0.06, "sum over the atoms from the gas": -0.04}, "gap_eV": {"r²SCAN+rVV10": 0.74, "HSE06-D3(BJ)": 1.44}, "dipole_e_Å": 2.84}, {"state": "the path's end", "is": "a minimum", "energy_eV": -0.66, "lengths_Å": {"N231–Si19": 1.83, "N232–C42": 1.55}, "stiff_vibrations_per_cm": [1468, 3008, 3016], "bonded_neighbours_Å": {"Si19": "N231 1.83, C47 1.85, C2 1.87, C3 1.89", "C42": "N232 1.55, Si75 1.87, Si74 1.92, Si70 1.93", "N231": "N232 1.25, Si19 1.83", "N232": "N231 1.25, C42 1.55"}, "bader_charges_e": {"Si19": 2.93, "C42": -1.89, "N231": -0.84, "N232": -0.27, "sum over the atoms from the gas": -1.12}, "gap_eV": {"r²SCAN+rVV10": 1.8, "HSE06-D3(BJ)": 2.95}, "dipole_e_Å": 2.28}]}, "structures": {"about": "Positions in Å of the reacting groups and the atoms that hold them, with the vacuum along +z. The slab is periodic in its plane, so two bonded atoms may be printed a cell apart. The minima and saddles are r²SCAN+rVV10's.", "the path's start": "C2 4.59 9.71 13.12; C3 7.66 9.68 13.12; Si19 6.12 8.98 12.41; C42 4.63 6.24 10.60; C47 6.15 8.88 10.61; Si70 4.62 4.49 10.04; Si74 3.12 7.08 10.03; Si75 6.11 7.06 10.00; N231 5.87 7.10 13.04; N232 6.00 6.41 13.91", "the saddle": "C2 4.60 9.70 13.14; C3 7.69 9.71 13.13; Si19 6.14 9.11 12.39; C42 4.61 6.23 10.62; C47 6.15 8.88 10.62; Si70 4.61 4.51 10.04; Si74 3.13 7.06 10.03; Si75 6.09 7.04 10.02; N231 6.06 6.84 13.73; N232 5.47 5.92 13.74", "the path's end": "C2 4.57 9.69 13.10; C3 7.60 9.59 13.10; Si19 6.05 8.77 12.41; C42 4.68 6.27 10.68; C47 6.14 8.90 10.57; Si70 4.62 4.46 10.02; Si74 3.09 7.11 10.03; Si75 6.18 7.13 9.97; N231 5.59 7.06 12.83; N232 4.94 6.20 12.20"}, "notes_on_the_results": {"doubts": ["One of the potential's lowest adsorbed complexes reacted as DFT relaxed it, by this step or another, so there may be a way with no barrier, or a deeper well before the saddle."]}, "run_times": ["relaxations with the learned potential PET-MAD and D3(BJ) (230 atoms): 41 s on 8 vCPUs (Intel Xeon).", "r²SCAN+rVV10 relaxation in our DFT code, with the learned potential PET-MAD choosing the steps, 10 runs (230 to 232 atoms): 83 to 1,212 s each on 16 vCPUs (AMD EPYC).", "r²SCAN+rVV10 single point in our DFT code, with a search for lower electronic states, 13 runs (230 to 232 atoms): 181 to 1,006 s each on 16 vCPUs (AMD EPYC).", "search for the step's paths with the learned potential PET-MAD and D3(BJ), 2 runs (232 atoms): 1,860 to 4,181 s each on 16 vCPUs (Intel Xeon).", "r²SCAN+rVV10 relaxation of a molecule in our DFT code, with the learned potential PET-MAD choosing the steps (2 atoms): 23 s on 8 vCPUs (AMD EPYC).", "r²SCAN+rVV10 single point of a molecule in our DFT code, with a search for lower electronic states (2 atoms): 21 s on 8 vCPUs (AMD EPYC).", "r²SCAN+rVV10 search for saddles and their ends in our DFT code, with the learned potential PET-MAD choosing the steps, 2 runs (232 atoms): 5,554 to 12,751 s each on 16 vCPUs (AMD EPYC).", "search for the lowest product with the learned potential PET-MAD and D3(BJ) (232 atoms): 228 s on 16 vCPUs (Intel Xeon).", "rev-vdW-DF2 single point of a molecule in our DFT code, with a search for lower electronic states (2 atoms): 19 s on 8 vCPUs (AMD EPYC).", "RPBE single point of a molecule in our DFT code, with a search for lower electronic states (2 atoms): 11 s on 8 vCPUs (AMD EPYC).", "HSE06-D3(BJ) single point of a molecule in our DFT code, with a search for lower electronic states (2 atoms): 18 s on 8 vCPUs (AMD EPYC).", "rev-vdW-DF2 single point in our DFT code, with a search for lower electronic states, 3 runs (230 to 232 atoms): 127 to 213 s each on 16 vCPUs (AMD EPYC).", "RPBE single point in our DFT code, with a search for lower electronic states, 3 runs (230 to 232 atoms): 118 to 167 s each on 16 vCPUs (AMD EPYC).", "HSE06-D3(BJ) single point in our DFT code, with a search for lower electronic states, 3 runs (230 to 232 atoms): 24 to 69 s each on one H200.", "r²SCAN+rVV10 force constants by finite differences in our DFT code, 6 runs (230 to 232 atoms): 1,301 to 5,866 s each on 16 vCPUs (AMD EPYC).", "r²SCAN+rVV10 force constants by finite differences in our DFT code (2 atoms): 45 s on 8 vCPUs (AMD EPYC).", "rev-vdW-DF2 single points on 3 structures in our DFT code, with a search for lower electronic states (232 atoms): 530 s on 16 vCPUs (AMD EPYC).", "RPBE single points on 3 structures in our DFT code, with a search for lower electronic states (232 atoms): 568 s on 16 vCPUs (AMD EPYC).", "HSE06-D3(BJ) single points on 3 structures in our DFT code, with a search for lower electronic states (232 atoms): 97 s on one H200."]}